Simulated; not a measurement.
{"formula": "ScGa7N8", "space_group": "Cm", "property": "Pockels effect", "method": {"name": "r²SCAN perturbation theory for χ⁽²⁾, the Raman tensors, the Born charges and the vibrations at Γ, in a clamped cell at 0 K and at low optical frequency", "program": "The DFT code, with our own scripts for combining those by Veithen, Gonze and Ghosez's formula", "known_error": "In our tests on ten bulk crystals with gaps over 1.5 eV in r²SCAN, a main entry was typically 16% from the measured one and 0.6 to 1.3 times it, but three or four times off against films of AlN and GaN, and other entries were rougher."}, "notes": ["r is in Voigt's notation, with x along a, y along b and z normal to both. Symmetry gives the entries that aren't listed, and all change sign in the inverted crystal.", "Each largest value is over all polarisations of the light and directions of the field. The field's sense, which isn't given, is the one that makes r positive, and its parts' signs follow that.", "A field E changes the refractive index n by −n³rE/2.", "The electrons' and the ions' parts are given for the six largest entries only.", "The remaining notes are on the crystal's structure and ground state.", "The gap in r²SCAN is typically 20 to 30% too narrow, by our tests."], "values": {"largest_r_pm_per_V": 0.89, "largest_n3r_pm_per_V": 11.7, "largest_n3r_over_the_permittivity_along_the_field_pm_per_V": 1.16, "of_the_largest_r": {"light_polarised": "at θ = 23° from z and φ = 0° from x", "field": "at θ = 15° from z and φ = 0° from x", "electrons_part_pm_per_V": 0.82, "ions_part_pm_per_V": 0.07, "clamped_permittivity_along_the_field": 10.2, "vibrations_that_give_most": [{"frequency_cm-1": 598, "part_pm_per_V": 0.21, "kinetic_energy": "83% on N and 15% on Sc"}, {"frequency_cm-1": 549, "part_pm_per_V": -0.17, "kinetic_energy": "90% on N and 10% on Ga"}]}, "r_pm_per_V": {"r42": -0.69, "r23": -0.69, "r33": 0.67, "r53": 0.4, "r62": 0.36, "r31": 0.28, "r21": 0.21, "r11": -0.19, "r51": 0.04, "r13": 0.03}, "electrons_parts_pm_per_V": {"r42": -0.38, "r23": -0.38, "r33": 0.35, "r53": 0.61, "r62": 0.58, "r31": 0.63}, "ions_parts_pm_per_V": {"r42": -0.31, "r23": -0.31, "r33": 0.32, "r53": -0.22, "r62": -0.22, "r31": -0.35}, "refractive_indices_for_light_polarised": {"at θ = 0° from z and φ = 180° from x": 2.359, "along b": 2.361, "along a": 2.385}}, "structure": {"cell": {"a": 10.434, "b": 6.445, "c": 7.64, "beta": 133}, "sites": [["Sc", "2a", 0, 0, 0], ["Ga", "2a", 0.0884, 0, 0.6671], ["Ga", "2a", 0.504, 0, 0.0043], ["Ga", "2a", 0.5812, 0, 0.6645], ["Ga", "4b", 0.2518, 0.2526, 0.5012], ["Ga", "4b", 0.338, 0.248, 0.1709], ["N", "2a", 0.1984, 0, 0.9997], ["N", "2a", 0.2771, 0, 0.6679], ["N", "2a", 0.6937, 0, 0.0023], ["N", "2a", 0.7623, 0, 0.6538], ["N", "4b", 0.027, 0.2599, 0.1763], ["N", "4b", 0.4406, 0.2518, 0.5021]], "relaxed_in": "r²SCAN", "starting_structure": "an ordered model of a disordered alloy, made by putting other elements into a structure from the Materials Project or the Crystallography Open Database and relaxing it with the learned potential PET-OMat"}, "ground_state": {"method": "r²SCAN", "program": "dft", "energy_above_hull_meV_per_atom": 71, "magnetic_order": "none"}, "notes_on_the_results": {"notes": ["The electrons' response keeps r²SCAN's own gap, which is about 2.6 eV on its k-mesh, though a mesh can miss the band edges. The cell is clamped, as above its acoustic resonances, so the part that a piezoelectric strain adds is left out.", "The product n³r is largest for about the same light and field as r.", "The ratio of n³r to the clamped permittivity along the field is largest for about the same light and field as r."]}, "run_times": {"this_property": ["r²SCAN DFPT Raman tensors and χ⁽²⁾ with their ground state (16 atoms, 4×4×4 k-mesh, 180-point k-mesh for the density and further k-points of its own for the field's response): 4.5 min on 16 vCPUs (AMD EPYC).", "r²SCAN DFPT Γ-point phonons, permittivity and Born charges with their ground state (16 atoms, 96 k-points, further k-points of its own for the field's response): 2.6 min on 4 vCPUs (AMD EPYC 9R45).", "Together these used 83 vCPU-minutes."]}}